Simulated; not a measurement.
{"formula": "Li2Ca5F12", "space_group": "C2/m", "property": "refractive index and optical absorption", "method": {"name": "r²SCAN by independent particles, moved to HSE06's gap, without excitons, local fields, phonons or spin–orbit coupling", "program": "dft", "known_error": "In our tests on 54 crystals with direct gaps over 1.2 eV, it missed the refractive index measured below the gap by 3% on average, while Abbe numbers were about a quarter too high, and absorption near the edge was often only half the measured."}, "notes": ["The onsets rest on HSE06's gap, which is too narrow in such halides, and leave out excitons, which lower a real edge and so take back part of that error. In our tests on five, that gap lay from 1.5 eV under the measured edge of absorption to 0.3 above it.", "The remaining notes are on the crystal's structure and ground state.", "The gap of a halide in r²SCAN is typically 25 to 35% too narrow, by our tests."], "structure": {"cell": {"a": 12.349, "b": 5.795, "c": 7.285, "beta": 107.12}, "sites": [["Li", "4g", 0, 0.2189, 0], ["Ca", "2c", 0, 0, 0.5], ["Ca", "4i", 0.3131, 0, 0.154], ["Ca", "4i", 0.3177, 0, 0.6587], ["F", "4i", 0.0029, 0, 0.8026], ["F", "4i", 0.4983, 0, 0.2005], ["F", "8j", 0.1559, 0.2496, 0.5734], ["F", "8j", 0.1701, 0.263, 0.0907]], "relaxed_in": "r²SCAN", "starting_structure": "a calculated one from the Alexandria database"}, "values": {"refractive_index_at_long_wavelengths": 1.44, "electronic_permittivity": 2.06, "refractive_index_at_589_nm": 1.44, "refractive_index_at_589_nm_by_polarisation": {"along b": 1.43, "nearly perpendicular to the bc plane": 1.44, "at 3° from c": 1.45}, "birefringence_at_long_wavelengths": 0.015, "birefringence_at_589_nm": 0.015, "abbe_number": 100, "onset_of_direct_absorption_at_1_per_μm_eV": 8.78, "onset_above_band_gap_eV": 0.14, "onset_of_direct_absorption_at_10_per_μm_eV": 9.88, "direct_absorption_at_589_nm_per_μm": 0, "efficiency_of_an_ideal_solar_cell_0.5_μm_thick_by_direct_absorption_percent": 0.0}, "ground_state": {"method": "r²SCAN", "program": "dft", "energy_above_hull_meV_per_atom": 67, "magnetic_order": "none"}, "notes_on_the_results": {"notes": ["Every transition is moved up by 1.38 eV, which makes the least direct gap 8.67 eV, as in HSE06. The band gap in HSE06 is 8.64 eV, and without phonons nothing is absorbed between the two.", "The transition across r²SCAN's least direct gap, at Γ, is weak: its Kane energy 2|p|²/m is 0.72 eV, as a mean over polarisations. That is summed over the 2 transitions within about 0.03 eV of the lowest. The first transition at that point whose mean Kane energy is 1 eV or more lies 0.67 eV higher.", "Some polarisation reaches 1 per μm at 8.69 eV, and at 9.30 eV all of them do, a spread of 0.60 eV. The first polarisation lies along b and the last along c, 90° apart.", "Up to 16 eV, the mean ε₂, smoothed by 0.1 eV, has a peak of 3.4 at 13.5 eV."]}, "run_times": {"this_property": ["HSE06 single point with band energies (19 atoms, 30 k-points, bands at 5 k-points): 26 s on 16 vCPUs (Intel Xeon).", "r²SCAN single point with independent-particle optics (19 atoms, 72 k-points, 36-point k-mesh for the optics, 158 bands, k·p interpolation between the k-points): 67 s on 4 vCPUs (Intel Xeon).", "r²SCAN single point with independent-particle optics (19 atoms, 72 k-points, 1 k-point for the optics, 67 empty bands): 26 s on 4 vCPUs (Intel Xeon).", "Together these used 13 vCPU-minutes."]}}